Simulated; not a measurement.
{"formula": "C3H12GaP", "space_group": "P2_1/m", "property": "electric field gradients and quadrupole couplings", "method": {"name": "r²SCAN+rVV10", "program": "dft", "known_error": "In our tests on 74 crystals, 83 quadrupole couplings of various elements lay typically 10% from the measured ones, and within 25% four times in five, though small ones can be far off."}, "notes": ["The gradients are for atoms at rest. Vzz is the tensor's principal value of largest size. A coupling is the size of eQVzz/h, for the isotope's tabulated quadrupole moment Q (Stone, IAEA, INDC(NDS)-0833, 2021). A site's number counts its element's sites in the structure's order.", "Our tests had no ²H. Where water or a CH₃, NH₃ or NH₄ group turns, a measured coupling is an average, and can be far smaller.", "The remaining notes are on the crystal's structure and ground state.", "In a crystal of molecules, the gap in r²SCAN+rVV10 was typically 35 to 45% narrower than by G₀W₀ in our tests."], "values": {"sites": {"Ga": {"Vzz_1e21_V_per_m2": 12.0, "asymmetry": 0.11, "Vzz_axis": "along c (towards a neighbouring P)", "isotope": "69Ga", "quadrupole_coupling_size_MHz": 49.4, "highest_NQR_line_MHz": 24.8}, "C1": {"Vzz_1e21_V_per_m2": 0.82, "asymmetry": 0.02}, "C2": {"Vzz_1e21_V_per_m2": 0.9, "asymmetry": 0.12}, "P": {"Vzz_1e21_V_per_m2": -6.95, "asymmetry": 0.0}, "H1": {"Vzz_1e21_V_per_m2": 2.76, "asymmetry": 0.0, "isotope": "2H", "quadrupole_coupling_size_MHz": 0.191, "highest_NQR_line_MHz": 0.143}, "H2": {"Vzz_1e21_V_per_m2": 1.04, "asymmetry": 0.01, "isotope": "2H", "quadrupole_coupling_size_MHz": 0.072, "highest_NQR_line_MHz": 0.054}, "H3": {"Vzz_1e21_V_per_m2": 2.77, "asymmetry": 0.01, "isotope": "2H", "quadrupole_coupling_size_MHz": 0.192, "highest_NQR_line_MHz": 0.144}, "H4": {"Vzz_1e21_V_per_m2": 1.07, "asymmetry": 0.03, "isotope": "2H", "quadrupole_coupling_size_MHz": 0.074, "highest_NQR_line_MHz": 0.056}, "H5": {"Vzz_1e21_V_per_m2": 2.74, "asymmetry": 0.01, "isotope": "2H", "quadrupole_coupling_size_MHz": 0.189, "highest_NQR_line_MHz": 0.142}, "H6": {"Vzz_1e21_V_per_m2": 2.81, "asymmetry": 0.0, "isotope": "2H", "quadrupole_coupling_size_MHz": 0.194, "highest_NQR_line_MHz": 0.146}, "H7": {"Vzz_1e21_V_per_m2": 2.78, "asymmetry": 0.01, "isotope": "2H", "quadrupole_coupling_size_MHz": 0.192, "highest_NQR_line_MHz": 0.144}}}, "structure": {"cell": {"a": 5.785, "b": 9.009, "c": 7.02, "beta": 114.9}, "sites": [["Ga", "2e", 0.1101, 0.25, 0.1253], ["C", "2e", 0.7932, 0.25, 0.5783], ["C", "4f", 0.2699, 0.0911, 0.7371], ["P", "2e", 0.1123, 0.25, 0.7868], ["H", "2e", 0.7974, 0.25, 0.4242], ["H", "2e", 0.8185, 0.25, 0.0769], ["H", "4f", 0.1853, -0.0109, 0.7625], ["H", "4f", 0.2493, 0.103, 0.2327], ["H", "4f", 0.2529, 0.0941, 0.576], ["H", "4f", 0.3083, 0.6516, 0.4075], ["H", "4f", 0.4712, 0.0932, 0.8458]], "relaxed_in": "r²SCAN+rVV10", "starting_structure": "a measured one from the Crystallography Open Database"}, "ground_state": {"method": "r²SCAN+rVV10", "program": "dft", "energy_above_hull_meV_per_atom": 144, "magnetic_order": "none"}, "notes_on_the_results": {"notes": ["By Löwdin's projections, Ga's p orbital along the axis of Vzz holds 0.57 electrons, and the two across it 0.76 each on average. These counts move charge from anions to cations, so they compare only between sites with like neighbours, and to about 0.03 electron. In our tests an imbalance of under 0.2 electron followed the gradient poorly.", "The remaining notes are on the crystal's structure and ground state.", "Its volume ends 5% smaller than in the measured structure from which it began. The calculation leaves out thermal and zero-point expansion."]}, "run_times": {"this_property": ["r²SCAN+rVV10 single point with electric field gradients (34 atoms, 108 k-points): 10 s on 16 vCPUs (AMD EPYC).", "r²SCAN+rVV10 single point (34 atoms, 108 k-points): 17 s on 16 vCPUs (AMD EPYC).", "Together these used 7.2 vCPU-minutes."]}}